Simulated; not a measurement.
{"formula": "Ba3EuNb2O9", "space_group": "P-3m1", "property": "electric field gradients and quadrupole couplings", "method": {"name": "r²SCAN", "program": "dft", "known_error": "In our tests on 74 crystals, none a known magnet or with a U, 83 quadrupole couplings lay typically 10% from the measured ones, but small ones can be far off, and in four salts with nearly degenerate d orbitals Fe's Mössbauer splittings were mostly 1.6 to 3 times too large."}, "notes": ["The gradients are for atoms at rest. Vzz is the tensor's principal value of largest size. A coupling is the size of eQVzz/h, for the isotope's tabulated quadrupole moment Q (Stone, IAEA, INDC(NDS)-0833, 2021). A site's number counts its element's sites in the structure's order.", "Spin–orbit coupling is left out, which can move the gradients at and beside Eu. In our tests it moved some heavy elements' by next to nothing, and Bi's in Bi₂Se₃ by over half.", "The gradients are those of the magnetic state, whose order, uneven filling of the orbitals or slight distortion can give a site a gradient or an asymmetry that the structure's symmetry forbids. Where it makes a site's atoms differ, the largest is given. An NQR line leaves out the hyperfine field of that order, which would split it.", "The remaining notes are on the crystal's structure and ground state.", "r²SCAN can make the volume of a compound of divalent Eu 5% too small. It also binds trivalent Eu too weakly, by about 0.6 eV for each Eu atom beyond its usual error, in our test against measurement.", "r²SCAN can choose the wrong magnetic order in a metal."], "caution": "Some of these results are doubtful; see the notes after them.", "values": {"sites": {"Ba1": {"Vzz_1e21_V_per_m2": 0.87, "asymmetry": 0.0, "isotope": "137Ba", "quadrupole_coupling_size_MHz": 4.99, "highest_NQR_line_MHz": 2.5}, "Ba2": {"Vzz_1e21_V_per_m2": 1.87, "asymmetry": 0.0, "isotope": "137Ba", "quadrupole_coupling_size_MHz": 10.7, "highest_NQR_line_MHz": 5.34}, "Eu": {"Vzz_1e21_V_per_m2": null}, "Nb": {"Vzz_1e21_V_per_m2": 1.37, "asymmetry": 0.0, "Vzz_axis": "along c", "isotope": "93Nb", "quadrupole_coupling_size_MHz": 10.6, "highest_NQR_line_MHz": 1.77}, "O1": {"Vzz_1e21_V_per_m2": 1.57, "asymmetry": 0.1, "isotope": "17O", "quadrupole_coupling_size_MHz": 0.974, "highest_NQR_line_MHz": 0.292}, "O2": {"Vzz_1e21_V_per_m2": -1.8, "asymmetry": 0.06, "isotope": "17O", "quadrupole_coupling_size_MHz": 1.12, "highest_NQR_line_MHz": 0.335}}}, "structure": {"cell": {"a": 5.964, "c": 7.442}, "sites": [["Ba", "1a", 0, 0, 0], ["Ba", "2d", "1/3", "2/3", 0.3167], ["Eu", "1b", 0, 0, 0.5], ["Nb", "2d", "1/3", "2/3", 0.8348], ["O", "3e", 0.5, 0, 0], ["O", "6i", 0.1777, 0.8223, 0.6926]], "relaxed_in": "r²SCAN", "starting_structure": "a guess, made by putting other elements into another crystal's structure, and relaxing or resizing it with learned potentials"}, "ground_state": {"method": "r²SCAN", "program": "dft", "energy_above_hull_meV_per_atom": 0, "magnetic_order": "ferromagnetic"}, "notes_on_the_results": {"notes": ["In 10²¹ V/m², Vzz comes out as −10.8 (asymmetry 0.00) at Eu. That isn't given as a value, since the f shell isn't half full, and this calculation can't be relied on for which of its orbitals are filled.", "By Löwdin's projections, Nb's d orbitals hold 3.12 electrons, and dxy + dx²−y² − (dxz + dyz)/2 − dz² is 0.00, with z along the axis of Vzz. These counts move charge from anions to cations, so they compare only between sites with like neighbours, and to about 0.03 electron. A positive imbalance makes Vzz more positive, but uneven p orbitals, which aren't counted, often outweigh it.", "At Ba1, Ba2, O1 and O2, a coarser mesh of k-points may change the gradient by up to a quarter, or by 0.04 × 10²¹ V/m² where it is small.", "The remaining notes are on the crystal's structure and ground state.", "Its Eu has a moment of about 6 μB, which marks it as trivalent, or nearly so. The real trivalent ion has no moment in its ground state, since its orbital moment, which is left out here, cancels its spin. r²SCAN also puts its one empty majority-spin 4f level at or just above the Fermi level, which closes any real gap or makes it far too narrow.", "r²SCAN puts europium's filled 4f states too high, which often closes a gap, and then makes its magnetic order unreliable. In that functional the crystal's electrons nearly fill whole bands, so the real one may well be a semiconductor."]}, "run_times": {"this_property": ["r²SCAN single point with electric field gradients, 2 runs (15 atoms, spin-polarised): 40 s (525 k-points) and 45 s (972 k-points) on 16 vCPUs (AMD EPYC).", "r²SCAN single point (15 atoms, 576 k-points, spin-polarised): 50 s on 16 vCPUs (AMD EPYC).", "Together these used 36 vCPU-minutes."]}}